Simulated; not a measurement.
{"step": "Ni(CH3N(CH2)CH2CH2N(CH3)CH3)* → Ni* + CH3N(CH2)CH2CH2N(CH3)CH3*", "face": "NiAl(110)", "about": "Part of a network of reactions for the thermal atomic layer deposition of NiAl on itself. The slab was cut from the crystal at rev-vdW-DF2's lattice (a = 2.881 Å), and is 6.2 Å thick, with its lowest 50% of atoms held and Al and Ni outermost. In rev-vdW-DF2 it had the lowest surface energy of 8 endings of 5 low-index faces that aren't polar, each in its smallest cell, at chemical potentials midway between those of the film's equilibria with its two neighbouring solids. In rev-vdW-DF2's tests of this slab with Cl, CO and an adatom, a finer k-mesh than the energies' moved an energy of adsorption by up to 0.02 eV (1.2%), a wider cell (where the site was the same) by 0.01 eV (1.1%), and more held layers by 0.04 eV (2.9%), where the percentages are of those energies' mean size.", "method": "Plane-wave PAW DFT in our DFT code. rev-vdW-DF2 made the structures and vibrations, from starts that learned potentials proposed, and r²SCAN+rVV10, optB88-vdW and RPBE are single points on those structures. optB88-vdW is close kin to rev-vdW-DF2, so their agreement shows little, and RPBE has no dispersion, so it binds large fragments too weakly. A star marks what is adsorbed. Each fragment is alone in its cell on a clean face, where a film that grows is crowded and rough. Energies are electronic, with no zero-point energy unless they say so. The slab is Al32Ni32, with its lowest 32 atoms held, in a cell of 0.94 nm² by 27.5 Å, with a dipole correction. Its k-mesh is 2×2 shifted for structures and 3×3 for energies, which are extrapolated from a Gaussian smearing of 0.2 eV. Each energy had a search for lower electronic states. rev-vdW-DF2's also tested for a magnet, and the other methods have spin only where it found one. Wavenumbers are with the slab held still, so by the reduced mass the stretch of a bond to one of its atoms is too low, by up to about half where that atom is much the lighter. Reactants and products are each at their lowest found, and apart, from runs that aren't among those timed here. Atoms count as bonded within 1.22 times the sum of their covalent radii plus 0.1 Å, and hollows of different stacking aren't told apart.", "search": "The learned potential PET-MAD began 32 scans, and refined the lowest, which it also tried at 24 other places. Another learned potential climbed from 32 copies of the lowest tops. DFT tried 1 of the lowest paths, and a lower one may exist. Moves between sites and conformers are taken to be faster than the step. One calculator jumped between all these structures, which is the likely cause of any warning on its trajectory's energy.", "known_errors": ["Against 15 barriers of small molecules on Ru, Rh, Ir and NiAl, derived from measurements (three are those of functionals that match molecular beams, one of them RPBE), the mean absolute error was 0.41 eV (46% of the mean size) in rev-vdW-DF2, 0.50 (55%) in r²SCAN+rVV10, 0.35 (39%) in optB88-vdW and 0.16 (18%) in RPBE. On average rev-vdW-DF2 put the 7 from the gas 0.56 eV (77%) too low, the 5 splittings on the surface 0.29 eV (31%) too low and the 3 recombinations 0.28 eV (22%) too high. In rev-vdW-DF2, 29 differences between them of over 0.2 eV (0.87 on average) were 58% off, and 86% had the right sign. So rev-vdW-DF2 missed our pass mark (0.2 eV and 25%, with differences under 50% off and 85% right in sign). RPBE met it. Trends between faces are barely tested. No measured case had a halogen, a precursor or a large ligand, or was on Mo or a silicide.", "In all 26 whole reactions that were checked against tabulated enthalpies (of metal halides, carbonyls and RuO₄), all four methods put the way from the gaseous precursor to the film too far uphill, by a mean 1.6 to 1.9 eV a molecule (47% to 57% of the mean size). Their spread doesn't show this error, and how it's shared among the steps is unknown.", "A random 162 steps were searched again on PET-MAD alone, about three times as hard and from another seed. In rev-vdW-DF2 its top was over 0.1 eV lower (about 14% of a typical barrier) in 24, and that much higher in 11. Only 10 of the lower ones were converged saddles that lead to the products, and those were at most 0.5 eV lower.", "As a test of the program alone, VASP made r²SCAN+rVV10 single points on the same structures for 1099 steps of smaller fragments without spin. Its barriers differed from our DFT code's by a mean 0.004 eV (0.6% of their mean size), and by at most 0.03."], "outcome": "The top is a saddle that was converged on DFT's forces, with a negative curvature along its mode. DFT relaxations from its two sides gave the structures before and after it. Those could stop at 0.05 eV/Å, so either may be a shelf and no true minimum. It's the highest point of a path of several stages, not all of which DFT followed.", "top_above_the_reactants_eV": {"rev-vdW-DF2": 0.85, "r²SCAN+rVV10": 0.94, "optB88-vdW": 0.89, "RPBE": 1.12, "range": "0.27 eV, 28% of their mean size (0.09 eV without RPBE)"}, "reaction_energy_eV": {"rev-vdW-DF2": 0.52, "r²SCAN+rVV10": 0.63, "optB88-vdW": 0.56, "RPBE": 0.77, "range": "0.25 eV, 40% of their mean size (0.11 eV without RPBE)", "signs": "agree"}, "rates": {"about": "By transition-state theory, at kT/h over the highest in free energy of the top and the two sides, with no tunnelling, diffusion or count of equivalent paths. Where two fragments meet, a constant is per site, and is to be multiplied by both coverages. The adsorbate's atoms vibrate harmonically on a rigid slab, with imaginary modes and those under 50 cm⁻¹ raised to that, which understates the entropy of what is loosely bound.", "°C": [200, 300, 400], "forward": {"rev-vdW-DF2_zero_point_change_to_the_top_eV": -0.05, "rev-vdW-DF2_prefactor_over_the_top_at_300_°C_per_s": "3.1e+12", "log10_rate_constant_per_s": {"rev-vdW-DF2": [4.0, 5.5, 6.6], "r²SCAN+rVV10": [2.9, 4.6, 5.8], "optB88-vdW": [3.5, 5.1, 6.2], "RPBE": [1.1, 3.1, 4.5], "range": [2.9, 2.4, 2.1], "range_without_RPBE": [1.1, 0.9, 0.8]}}, "backward": {"rev-vdW-DF2_zero_point_change_to_the_top_eV": -0.05, "rev-vdW-DF2_prefactor_over_the_top_at_300_°C_per_s": "4.8e+12", "log10_rate_constant_per_s": {"rev-vdW-DF2": [9.7, 10.2, 10.6], "r²SCAN+rVV10": [9.8, 10.3, 10.7], "optB88-vdW": [9.7, 10.2, 10.6], "RPBE": [9.5, 10.1, 10.5], "range": [0.3, 0.2, 0.2], "range_without_RPBE": [0.1, 0.1, 0.1]}}}, "in_rev-vdW-DF2": {"apart": {"Ni(CH3N(CH2)CH2CH2N(CH3)CH3)*": "Ni to 2 Al and 2 Ni; C to 1 Al", "Ni*": "Ni to 2 Al and 2 Ni", "CH3N(CH2)CH2CH2N(CH3)CH3*": "C to 1 Ni; N to 1 Al (×2)"}, "along_the_path": {"before": {"eV_against_the_top_on_the_structures_mesh": -0.15, "parting_Ni1–N5_Å": 2.06, "bonded": "Ni to 2 Al and 2 Ni; C to 1 Ni; N to 1 Al"}, "top": {"eV_against_the_top_on_the_structures_mesh": 0.0, "parting_Ni1–N5_Å": 2.62, "bonded": "Ni to 2 Al and 2 Ni; C to 1 Ni; N to 1 Al"}, "after": {"eV_against_the_top_on_the_structures_mesh": -0.12, "parting_Ni1–N5_Å": 3.07, "bonded": "Ni to 2 Al and 2 Ni; C to 1 Ni; N to 1 Al (×2)"}}, "at_the_top": {"bonds_to_the_slab_Å": {"Ni1–Ni(s)": [2.31, 2.32], "Ni1–Al(s)": [2.39, 2.42], "C2–Ni(s)": [2.04], "N16–Al(s)": [2.31]}, "own_bonds_Å": {"C2–N5": 1.5, "N5–C6": 1.47, "N5–C10": 1.47, "C10–C13": 1.53, "C13–N16": 1.48, "N16–C17": 1.48, "N16–C21": 1.48}, "bader_charge_e": -1.13, "bader_charges_e": {"Ni1": -0.66, "C2": 0.03, "N5": -0.99, "C6": 0.29, "C10": 0.29, "C13": 0.29, "N16": -1.06, "C17": 0.28, "C21": 0.28}, "work_function_eV": {"clean": 4.89, "with_it": 3.13}, "d_band_centre_of_the_bonded_atoms_when_clean_eV": -1.53, "largest_move_of_a_slab_atom_Å": 0.37, "wavenumbers_cm-1": "19 71 76 86 125 135 139 164 175 197 203 237 255 276 286 292 337 346 421 425 466 499 553 597 776 799 858 942 977 1004 1027 1039 1060 1077 1094 1120 1135 1147 1169 1222 1250 1263 1286 1323 1370 1384 1386 1394 1409 1411 1416 1422 1425 1431 1440 1440 1446 2773 2804 2850 2859 2885 2887 2888 2894 2954 2958 2985 2990 3004 3022 3032", "structure_Å": "Ni1 0.00 0.00 1.40; C2 -3.60 0.77 1.97; H3 -3.95 -0.23 2.27; H4 -4.25 1.49 2.51; N5 -2.20 0.92 2.49; C6 -1.94 -0.07 3.55; H7 -2.08 -1.08 3.15; H8 -0.91 0.02 3.93; H9 -2.64 0.08 4.40; C10 -1.94 2.29 2.95; H11 -2.26 2.96 2.12; H12 -2.58 2.52 3.82; C13 -0.46 2.52 3.27; H14 0.14 1.67 2.85; H15 -0.28 2.54 4.36; N16 0.10 3.75 2.66; C17 -0.63 4.94 3.14; H18 -0.19 5.84 2.69; H19 -1.68 4.90 2.82; H20 -0.57 5.01 4.24; C21 1.51 3.85 3.10; H22 1.57 3.88 4.20; H23 2.08 2.99 2.71; H24 1.96 4.76 2.68; Al(s) -1.57 1.14 0.00; Al(s) 1.65 -1.15 0.06; Ni(s) 1.00 1.41 -0.15; Ni(s) -0.94 -1.39 -0.20; Ni(s) -4.04 1.14 0.02; Al(s) 0.07 3.61 0.36"}}, "doubts": ["Some of these results are doubtful; see the notes after them."], "notes_on_the_results": {"doubts": ["On a rigid slab the saddle has no imaginary mode, so its lowest one is left out of the rates."]}, "run_times": ["a search for a fragment's poses with the learned potential PET-MAD (88 atoms): 684 s on 16 vCPUs (Intel Xeon).", "a search for a step's saddles with the learned potential PET-MAD (88 atoms): 1,865 s on 16 vCPUs (AMD EPYC).", "rev-vdW-DF2 search for a saddle and its ends in our DFT code, with the learned potential PET-MAD choosing the steps, 2 runs (88 atoms): 1,293 to 1,368 s each on 16 vCPUs (AMD EPYC, Intel Xeon).", "rev-vdW-DF2 relaxation of a slab in our DFT code (64 atoms): 23 s on 16 vCPUs (AMD EPYC).", "rev-vdW-DF2 single point on a slab in our DFT code, with a search for lower electronic states, 3 runs (64 to 88 atoms): 13 to 687 s each on 16 vCPUs (AMD EPYC, Intel Xeon).", "r²SCAN+rVV10 single point on a slab in our DFT code, with a search for lower electronic states, 2 runs (64 to 88 atoms): 83 to 120 s each on 16 vCPUs (AMD EPYC).", "optB88-vdW single point on a slab in our DFT code, with a search for lower electronic states, 2 runs (64 to 88 atoms): 24 to 41 s each on 16 vCPUs (AMD EPYC).", "RPBE single point on a slab in our DFT code, with a search for lower electronic states, 2 runs (64 to 88 atoms): 21 to 25 s each on 16 vCPUs (AMD EPYC).", "searches for saddles and their ends with a learned potential, and not DFT (88 atoms): 22 s on one shared H100.", "rev-vdW-DF2 force constants of an adsorbate by finite differences in our DFT code, 4 runs (88 atoms): 389 to 1,038 s each on 16 vCPUs (AMD EPYC, Intel Xeon)."]}